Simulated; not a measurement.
{"material": "Al(111) on SnO₂(101) (rutile structure)", "family": "metal films on ceramics with which they would react", "design": {"metal": "Al(111)", "substrate": "SnO2(101)"}, "interface": "Al(111) on SnO₂(101) (rutile structure)", "metal_structure": "fcc", "model": "A clean film on a clean face, at 0 K. It is strained to a common cell with at least six of its atoms to a layer, and never to a smaller one or a multiple of that, even where the two lattices match, so it usually meets the face at many different sites. The work of adhesion is the work to part them, or twice the metal's surface energy if that is less. The contact angle follows from it by the Young–Dupré equation.", "method": "r²SCAN+rVV10 with PAW at 450 eV, in the DFT code. The learned potential PET-MAD searched for the face's reconstruction and the film's placing, and DFT relaxed the lowest that it found, with the ceramic's lower half held and the film's outer layers rigid. There is no dipole correction. Each material's crystal and surface energy, and an insulator's band edges, were calculated once beforehand, and aren't among this design's timed runs.", "check_against_measurements": {"summary": "This method failed its check. On 45 pairs that would react, changes in the work of adhesion were 1.3 J/m² from those of liquid drops, mostly read at second hand, where 0.45 was allowed and predicting none gives 0.94. Under half of the large changes had the right sign. The drops' works were divided by 0.78, for temperature. A real drop lies on the products of its reaction, while this film lies on the unreacted crystal. The angle was not scored, and the height and any barrier are unchecked.", "properties": {}}, "warnings": ["A barrier below about 1 eV may be no barrier at all, since r²SCAN's Fermi level stops near its own conduction edge, which lies up to 0.8 eV below HSE06's."], "caution": "Some of these results are doubtful; see the notes after them.", "work_of_adhesion_J_per_m2": 2.06, "work_to_part_J_per_m2": 2.4, "work_to_part_before_sides_relax_J_per_m2": 4.35, "work_to_part_by_PET_MAD_J_per_m2": 2.16, "given_back_as_sides_relax_J_per_m2": {"film": 0.16, "ceramic": 1.79}, "contact_angle_degrees": 0, "metal_surface_energy_J_per_m2": 1.03, "ceramic_surface_energy_mean_of_both_faces_J_per_m2": 1.94, "first_layer_above_highest_ceramic_atom_angstrom": 0.79, "first_layer_to_nearest_ceramic_atom": {"Al–O": {"least_angstrom": 1.78, "mean_angstrom": 2.26, "film_atoms": 15, "film_atoms_near_the_least": 10, "near_means_within_angstrom": 0.35}, "Al–Sn": {"least_angstrom": 2.75, "mean_angstrom": 3.18, "film_atoms": 15, "film_atoms_near_the_least": 5, "near_means_within_angstrom": 0.35}}, "in_the_top_angstrom_of_a_cell_of_the_bare_face": "2 O and 2 Sn", "area_angstrom2": 108.6, "film_principal_strains": [0.0552, -0.0041], "angle_as_laid_between_film_shortest_in_plane_bond_and_face_shortest_repeat_degrees": 7.6, "k_mesh": [4, 2, 1], "electron_barrier_with_HSE06_edges_eV": -0.37, "ceramic_HSE06_gap_on_its_mesh_eV": 2.92, "barrier_range_over_the_middle_atoms_eV": 0.7, "barrier_definition": "The bulk's HSE06 conduction edge, lined up on the electrostatic potential at the slab's middle atoms, less the slab's r²SCAN+rVV10 Fermi level. The range is the span of those atoms' line-ups. That span is between single sites of a thin, relaxed slab, and isn't the mean's error. In 173 test designs the innermost atoms alone moved the mean by at most about 0.25 eV.", "bulk_HSE06_and_r2SCAN_edges_seconds_on_16_CPUs": 33, "structure_relaxed_by_PET_MAD": {"cell_angstrom": [[-5.723, 4.746, 0.0], [-11.445, -9.492, 0.0], [0.0, 0.0, 29.484]], "elements": ["O", "O", "O", "O", "O", "O", "O", "O", "Sn", "Sn", "Sn", "Sn", "Sn", "Sn", "Sn", "Sn", "O", "O", "O", "O", "O", "O", "O", "O", "O", "O", "O", "O", "O", "O", "O", "O", "Sn", "Sn", "Sn", "Sn", "Sn", "Sn", "Sn", "Sn", "O", "O", "O", "O", "O", "O", "O", "O", "O", "O", "O", "O", "O", "O", "O", "O", "Sn", "Sn", "Sn", "Sn", "Sn", "Sn", "Sn", "Sn", "O", "O", "O", "O", "O", "O", "O", "O", "O", "O", "O", "O", "O", "O", "O", "O", "Sn", "Sn", "Sn", "Sn", "Sn", "Sn", "Sn", "Sn", "O", "O", "O", "O", "O", "O", "O", "O", "Al", "Al", "Al", "Al", "Al", "Al", "Al", "Al", "Al", "Al", "Al", "Al", "Al", "Al", "Al", "Al", "Al", "Al", "Al", "Al", "Al", "Al", "Al", "Al", "Al", "Al", "Al", "Al", "Al", "Al", "Al", "Al", "Al", "Al", "Al", "Al", "Al", "Al", "Al", "Al", "Al", "Al", "Al", "Al", "Al", "Al", "Al", "Al", "Al", "Al", "Al", "Al", "Al", "Al", "Al", "Al", "Al", "Al", "Al", "Al"], "positions_angstrom": [[-10.462, -1.494, 5.5], [-10.462, -6.24, 5.5], [-4.739, 3.252, 5.5], [-4.739, -1.494, 5.5], [-7.601, -0.881, 5.5], [-7.601, -5.627, 5.5], [-13.323, -5.627, 5.5], [-1.878, -0.881, 5.5], [-6.362, -2.191, 6.372], [-12.085, -2.191, 6.372], [-12.085, -6.936, 6.372], [-6.362, 2.555, 6.372], [-9.223, -4.93, 6.372], [-14.946, -4.93, 6.372], [-3.501, -0.184, 6.372], [-9.223, -0.184, 6.372], [-8.072, -3.282, 7.063], [-13.795, -3.282, 7.063], [-2.35, 1.464, 7.063], [-8.072, 1.464, 7.063], [-10.933, -3.838, 7.063], [-10.933, -8.584, 7.063], [-5.211, 0.908, 7.063], [-5.211, -3.838, 7.063], [-6.555, -1.454, 8.25], [-12.278, -1.454, 8.25], [-12.278, -6.2, 8.25], [-6.555, 3.292, 8.25], [-9.416, -0.92, 8.251], [-9.416, -5.666, 8.251], [-15.139, -5.666, 8.251], [-3.694, -0.92, 8.251], [-8.227, -2.419, 8.975], [-13.949, -2.419, 8.975], [-13.949, -7.165, 8.975], [-8.227, 2.327, 8.975], [-11.088, -4.701, 8.975], [-16.811, -4.701, 8.975], [-5.366, 0.045, 8.975], [-11.088, 0.045, 8.975], [-7.017, -3.824, 9.797], [-12.74, -3.824, 9.797], [-1.295, 0.922, 9.797], [-7.017, 0.922, 9.797], [-9.879, -3.295, 9.797], [-9.879, -8.041, 9.797], [-4.156, 1.451, 9.797], [-4.156, -3.295, 9.797], [-11.225, -0.878, 10.835], [-11.199, -5.644, 10.859], [-5.465, 3.902, 10.913], [-5.468, -0.915, 10.84], [-8.354, -1.47, 10.828], [-8.335, -6.254, 10.89], [-14.066, -6.222, 10.847], [-2.551, -1.488, 10.877], [-10.039, -2.326, 11.607], [-10.029, -7.14, 11.653], [-4.29, 2.403, 11.619], [-4.222, -2.381, 11.622], [-7.197, -4.724, 11.607], [-12.899, -4.766, 11.634], [-1.436, 0.058, 11.659], [-7.157, -0.048, 11.633], [-5.854, -3.371, 12.442], [-11.721, -3.265, 12.394], [-11.671, -8.012, 12.556], [-5.919, 1.418, 12.451], [-8.825, -3.744, 12.482], [-14.538, -3.842, 12.581], [-3.076, 0.984, 12.451], [-8.743, 0.896, 12.592], [-10.248, -1.444, 13.485], [-10.092, -6.169, 13.492], [-4.393, 3.187, 13.617], [-4.415, -1.371, 13.399], [-7.296, -1.116, 13.448], [-7.231, -5.406, 13.545], [-12.909, -5.578, 13.533], [-1.648, -0.803, 13.6], [-5.946, -2.406, 14.188], [-12.026, -2.307, 14.124], [-11.733, -7.031, 14.41], [-6.206, 2.463, 14.152], [-9.087, -4.643, 14.333], [-14.61, -4.77, 14.467], [-3.372, 0.207, 14.332], [-8.915, -0.179, 14.42], [-7.064, -2.583, 15.897], [-13.694, -2.729, 15.229], [-1.965, 1.596, 15.201], [-7.294, 1.062, 15.085], [-10.986, -3.539, 15.286], [-10.664, -8.691, 15.239], [-5.975, 2.728, 16.285], [-4.494, -3.362, 15.289], [-9.603, 1.823, 16.963], [-12.604, 5.73, 16.849], [-9.862, 4.617, 17.108], [-11.784, -0.595, 17.367], [-14.872, 3.702, 17.094], [-12.07, 3.113, 17.281], [-14.003, -2.145, 16.906], [-16.702, 1.517, 17.05], [-13.896, 0.915, 16.823], [-16.357, -3.978, 17.053], [-19.488, -0.382, 17.13], [-16.808, -1.277, 17.101], [-18.688, -5.796, 17.319], [-21.619, -2.086, 17.357], [-19.082, -3.125, 17.005], [-10.47, 2.948, 19.444], [-7.842, 1.997, 19.371], [-10.936, 5.778, 19.431], [-12.745, 1.028, 19.394], [-10.098, 0.142, 19.383], [-13.232, 3.923, 19.461], [-15.026, -0.84, 19.339], [-12.406, -1.94, 19.488], [-15.368, 1.981, 19.398], [-17.317, -2.737, 19.401], [-14.643, -3.678, 19.326], [-17.689, 0.084, 19.329], [-19.685, -4.585, 19.488], [-16.96, -5.534, 19.473], [-19.95, -1.775, 19.492], [-11.515, 4.235, 21.681], [-8.844, 3.286, 21.681], [-6.174, 2.337, 21.681], [-13.804, 2.337, 21.681], [-11.134, 1.388, 21.681], [-8.463, 0.438, 21.681], [-16.093, 0.438, 21.681], [-13.422, -0.511, 21.681], [-10.752, -1.46, 21.681], [-18.382, -1.46, 21.681], [-15.712, -2.409, 21.681], [-13.041, -3.358, 21.681], [-20.671, -3.358, 21.681], [-18.001, -4.308, 21.681], [-15.33, -5.257, 21.681], [-9.48, 1.704, 23.984], [-12.532, 5.501, 23.984], [-9.862, 4.552, 23.984], [-11.769, -0.194, 23.984], [-14.821, 3.602, 23.984], [-12.151, 2.653, 23.984], [-14.058, -2.093, 23.984], [-17.11, 1.704, 23.984], [-14.44, 0.755, 23.984], [-16.347, -3.991, 23.984], [-19.399, -0.194, 23.984], [-16.729, -1.144, 23.984], [-18.636, -5.89, 23.984], [-21.688, -2.093, 23.984], [-19.018, -3.042, 23.984]]}, "structure_relaxed_by_DFT": {"cell_angstrom": [[-5.723, 4.746, 0.0], [-11.445, -9.492, 0.0], [0.0, 0.0, 29.484]], "elements": ["O", "O", "O", "O", "O", "O", "O", "O", "Sn", "Sn", "Sn", "Sn", "Sn", "Sn", "Sn", "Sn", "O", "O", "O", "O", "O", "O", "O", "O", "O", "O", "O", "O", "O", "O", "O", "O", "Sn", "Sn", "Sn", "Sn", "Sn", "Sn", "Sn", "Sn", "O", "O", "O", "O", "O", "O", "O", "O", "O", "O", "O", "O", "O", "O", "O", "O", "Sn", "Sn", "Sn", "Sn", "Sn", "Sn", "Sn", "Sn", "O", "O", "O", "O", "O", "O", "O", "O", "O", "O", "O", "O", "O", "O", "O", "O", "Sn", "Sn", "Sn", "Sn", "Sn", "Sn", "Sn", "Sn", "O", "O", "O", "O", "O", "O", "O", "O", "Al", "Al", "Al", "Al", "Al", "Al", "Al", "Al", "Al", "Al", "Al", "Al", "Al", "Al", "Al", "Al", "Al", "Al", "Al", "Al", "Al", "Al", "Al", "Al", "Al", "Al", "Al", "Al", "Al", "Al", "Al", "Al", "Al", "Al", "Al", "Al", "Al", "Al", "Al", "Al", "Al", "Al", "Al", "Al", "Al", "Al", "Al", "Al", "Al", "Al", "Al", "Al", "Al", "Al", "Al", "Al", "Al", "Al", "Al", "Al"], "positions_angstrom": [[-10.462, -1.494, 5.5], [-10.462, -6.24, 5.5], [-4.739, 3.252, 5.5], [-4.739, -1.494, 5.5], [-7.601, -0.881, 5.5], [-7.601, -5.627, 5.5], [-13.323, -5.627, 5.5], [-1.878, -0.881, 5.5], [-6.362, -2.191, 6.372], [-12.085, -2.191, 6.372], [-12.085, -6.936, 6.372], [-6.362, 2.555, 6.372], [-9.223, -4.93, 6.372], [-14.946, -4.93, 6.372], [-3.501, -0.184, 6.372], [-9.223, -0.184, 6.372], [-8.072, -3.282, 7.063], [-13.795, -3.282, 7.063], [-2.35, 1.464, 7.063], [-8.072, 1.464, 7.063], [-10.933, -3.838, 7.063], [-10.933, -8.584, 7.063], [-5.211, 0.908, 7.063], [-5.211, -3.838, 7.063], [-6.555, -1.454, 8.25], [-12.278, -1.454, 8.25], [-12.278, -6.2, 8.25], [-6.555, 3.292, 8.25], [-9.416, -0.92, 8.251], [-9.416, -5.666, 8.251], [-15.139, -5.666, 8.251], [-3.694, -0.92, 8.251], [-8.227, -2.419, 8.975], [-13.949, -2.419, 8.975], [-13.949, -7.165, 8.975], [-8.227, 2.327, 8.975], [-11.088, -4.701, 8.975], [-16.811, -4.701, 8.975], [-5.366, 0.045, 8.975], [-11.088, 0.045, 8.975], [-7.017, -3.824, 9.797], [-12.74, -3.824, 9.797], [-1.295, 0.922, 9.797], [-7.017, 0.922, 9.797], [-9.879, -3.295, 9.797], [-9.879, -8.041, 9.797], [-4.156, 1.451, 9.797], [-4.156, -3.295, 9.797], [-11.225, -0.89, 10.818], [-11.194, -5.656, 10.84], [-5.463, 3.885, 10.892], [-5.466, -0.93, 10.82], [-8.36, -1.459, 10.814], [-8.332, -6.247, 10.871], [-14.068, -6.216, 10.832], [-2.552, -1.482, 10.863], [-10.037, -2.329, 11.612], [-10.018, -7.144, 11.654], [-4.28, 2.397, 11.629], [-4.21, -2.387, 11.628], [-7.185, -4.726, 11.606], [-12.887, -4.776, 11.636], [-1.423, 0.047, 11.666], [-7.144, -0.059, 11.64], [-5.844, -3.379, 12.44], [-11.724, -3.27, 12.402], [-11.655, -8.033, 12.544], [-5.919, 1.414, 12.443], [-8.825, -3.754, 12.461], [-14.526, -3.843, 12.572], [-3.065, 0.977, 12.457], [-8.728, 0.897, 12.594], [-10.251, -1.442, 13.465], [-10.096, -6.157, 13.463], [-4.398, 3.186, 13.598], [-4.43, -1.357, 13.371], [-7.291, -1.144, 13.418], [-7.224, -5.416, 13.52], [-12.906, -5.626, 13.49], [-1.646, -0.844, 13.59], [-5.935, -2.411, 14.186], [-12.017, -2.301, 14.134], [-11.72, -7.041, 14.404], [-6.191, 2.438, 14.166], [-9.071, -4.663, 14.315], [-14.595, -4.794, 14.462], [-3.361, 0.182, 14.338], [-8.896, -0.204, 14.428], [-7.083, -2.65, 15.879], [-13.706, -2.652, 15.221], [-1.958, 1.589, 15.191], [-7.207, 0.993, 15.1], [-11.023, -3.541, 15.305], [-10.669, -8.699, 15.211], [-5.976, 2.747, 16.295], [-4.457, -3.336, 15.273], [-9.567, 1.787, 16.946], [-12.546, 5.654, 16.871], [-9.89, 4.6, 17.092], [-11.729, -0.531, 17.34], [-14.834, 3.699, 17.093], [-12.065, 2.964, 17.296], [-13.979, -2.143, 16.912], [-16.751, 1.549, 17.048], [-13.943, 0.863, 16.816], [-16.359, -3.978, 17.012], [-19.457, -0.339, 17.129], [-16.793, -1.269, 17.108], [-18.701, -5.796, 17.287], [-21.61, -2.097, 17.336], [-19.091, -3.102, 16.984], [-10.442, 2.986, 19.428], [-7.848, 2.015, 19.346], [-10.952, 5.8, 19.395], [-12.758, 1.047, 19.364], [-10.084, 0.176, 19.377], [-13.217, 3.951, 19.416], [-15.012, -0.797, 19.292], [-12.414, -1.916, 19.431], [-15.366, 2.013, 19.353], [-17.333, -2.737, 19.368], [-14.666, -3.649, 19.307], [-17.689, 0.1, 19.338], [-19.672, -4.543, 19.446], [-16.943, -5.502, 19.428], [-19.957, -1.747, 19.456], [-11.517, 4.252, 21.647], [-8.846, 3.303, 21.647], [-6.176, 2.354, 21.647], [-13.806, 2.354, 21.647], [-11.136, 1.404, 21.647], [-8.465, 0.455, 21.647], [-16.095, 0.455, 21.647], [-13.425, -0.494, 21.647], [-10.754, -1.443, 21.647], [-18.384, -1.443, 21.647], [-15.714, -2.392, 21.647], [-13.043, -3.342, 21.647], [-20.673, -3.342, 21.647], [-18.003, -4.291, 21.647], [-15.332, -5.24, 21.647], [-9.482, 1.721, 23.951], [-12.534, 5.518, 23.951], [-9.864, 4.568, 23.951], [-11.771, -0.178, 23.951], [-14.823, 3.619, 23.951], [-12.153, 2.67, 23.951], [-14.06, -2.076, 23.951], [-17.112, 1.721, 23.951], [-14.442, 0.772, 23.951], [-16.349, -3.974, 23.951], [-19.402, -0.178, 23.951], [-16.731, -1.127, 23.951], [-18.638, -5.873, 23.951], [-21.69, -2.076, 23.951], [-19.02, -3.025, 23.951]]}, "work_of_adhesion_is_capped": "The calculated work to part is larger than the metal's own work of cohesion, so the work of adhesion is the latter. The work to part is the interface's, and a margin of under about 0.1 J/m² doesn't settle which would break first.", "notes_on_the_results": {"known_limit": "The work to part is the strained film's, while the metal's surface energy is the unstrained one. The contact angle, the cap on the work of adhesion and any interface energy therefore mix the two, and may be biased where the strain changes the film's area by over 5%, as it does in this cell. The size of that bias wasn't calculated. The size of a negative barrier is unsure. Such a value says only that this method finds no barrier, with r²SCAN+rVV10's Fermi level above even HSE06's bulk conduction edge. Electrons can then enter the ceramic and bend its bands over 1 to 3 nm, so the value depends on the depth at which it's read, which here is the middle of a thin slab. On TiO₂ and titanates, and less so on NaTaO₃ and WO₃, a negative value may come more from the line-up than from bending, as it depends on which atoms place the edge. Which atoms place the edge correctly wasn't established.", "warnings": ["The ceramic's top, from which the height is taken, is at its highest O, and 1.18 Å above the bare face's. Of the atoms in its outer 1 Å, 5 of 8 O have risen by 0.10 to 1.18 Å, 3 of 8 Sn have risen by 0.15 to 0.21 Å and 1 of 8 Sn has sunk by 0.12 Å. The rest have kept their heights within 0.1 Å.", "By PET-MAD's energies of known phases, these two would react, by 1.24 eV an atom. This is their contact before any new phase has grown."]}, "run_times": ["search of a film's placings with PET-MAD (156 atoms): 205 s on 16 vCPUs (AMD EPYC).", "r²SCAN+rVV10 relaxation of a slab, 6 runs (60 to 156 atoms): 91 to 2,105 s each on 16 vCPUs (Intel Xeon).", "r²SCAN+rVV10 levels of a slab (156 atoms): 117 s on 16 vCPUs (Intel Xeon)."]}